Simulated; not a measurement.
{"formula": "Sc2Ir5Sb", "space_group": "Pbam", "property": "Mössbauer parameters", "of": {"nucleus": "121Sb"}, "method": {"name": "r²SCAN", "program": "dft", "known_error": "In our tests its isomer shifts missed 16 measured ones by 0.5 mm/s on average, and its quadrupole couplings missed 83 measured ones of various elements, three of them Sb's, by 10% in the median."}, "notes": ["The parameters are for atoms at rest. Velocities are for the γ ray of 37.13 keV. The coupling is eQVzz, for the ground level's tabulated quadrupole moment Q of −543 mb (Stone, IAEA, INDC(NDS)-0833, 2021).", "The isomer shift is against InSb, from the density at the nucleus by a straight line that is fitted to the measured shifts of 16 sites. In our tests that line put InSb itself at +0.47 mm/s, and not at zero. How well it ranks similar crystals hasn't been tested.", "Spin–orbit coupling is left out, which can move the gradients at and beside Ir and Sb. In our tests it moved some heavy elements' by next to nothing, and Bi's in Bi₂Se₃ by over half."], "values": {"sites": {"Sb": {"isomer_shift_mm_per_s": 3.29, "quadrupole_coupling_mm_per_s": 3.7, "Vzz_1e21_V_per_m2": -8.44, "asymmetry": 0.61, "Vzz_axis": "along c"}}}, "structure": {"cell": {"a": 5.568, "b": 11.067, "c": 4.091}, "sites": [["Sc", "4g", 0.1983, 0.1384, 0], ["Ir", "2b", 0, 0, 0.5], ["Ir", "4g", 0.2134, 0.3814, 0], ["Ir", "4h", 0.0422, 0.7534, 0.5], ["Sb", "2d", 0, 0.5, 0.5]], "relaxed_in": "r²SCAN", "starting_structure": "a guess, made by putting other elements into another crystal's structure, and relaxing or resizing it with learned potentials"}, "ground_state": {"method": "r²SCAN", "program": "dft", "energy_above_hull_meV_per_atom": 0, "magnetic_order": "none"}, "notes_on_the_results": {"notes": ["By Löwdin's projections, Sb's valence shell holds 1.49 s and 3.48 p electrons, of which the p orbital along the axis of Vzz holds 1.21 electrons, and the two across it 1.14 each on average. These counts move charge from anions to cations, so they compare only between sites with like neighbours, and to about 0.03 electron. In our tests an imbalance of under 0.2 electron followed the gradient poorly. In a few test crystals an s electron was worth about −19 mm/s of shift, and a p electron +1."]}, "run_times": {"this_property": ["r²SCAN single point with electric field gradients, 2 runs (16 atoms): 18 s (378 k-points) and 24 s (704 k-points) on 16 vCPUs (AMD EPYC).", "r²SCAN single point (16 atoms, 378 k-points): 24 s on 16 vCPUs (AMD EPYC).", "Together these used 18 vCPU-minutes."]}}